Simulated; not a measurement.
{"formula": "YMg7Cu5", "space_group": "Imm2", "property": "Bader charges", "method": {"name": "r²SCAN, with Bader's analysis of the density", "program": "our DFT code", "known_error": "In our tests on over 100 crystals, our DFT code's and VASP's mean charges of an element differed by 0.01 e in the median, and by about 0.3 e at most, in perchlorates, where our DFT code's match a calculation with all the electrons."}, "notes": ["Sites are numbered by element in the order of the structure's list, and are given only where an element's atoms differ by 0.05 e or more.", "A Bader charge is not an oxidation state: in a salt it's usually smaller, and in an alloy it also counts how the atoms share the space.", "Our own script averages the atoms' charges, and gives any maximum of the density on a bond between two like atoms of a non-metal or metalloid to those atoms.", "Electrons between the atoms, as in an electride, count as an atom's unless the density has a maximum there."], "values": {"mean_charges_e": {"Y": 1.42, "Mg": 1.28, "Cu": -2.07}, "charges_of_unlike_sites_e": {"Mg1": 1.37, "Mg2": 1.01, "Mg3": 1.19, "Mg4": 1.35, "Mg5": 1.33, "Cu1": -1.57, "Cu2": -2.2}, "mean_basin_volumes_Å3": {"Y": 18.7, "Mg": 8.6, "Cu": 29.7}}, "structure": {"cell": {"a": 5.274, "b": 9.269, "c": 9.303}, "sites": [["Y", "2a", 0, 0, 0], ["Mg", "2a", 0, 0, 0.3257], ["Mg", "2a", 0, 0, 0.6437], ["Mg", "2b", 0, 0.5, 0.249], ["Mg", "4d", 0, 0.2967, 0.4776], ["Mg", "4d", 0, 0.3434, 0.9564], ["Cu", "2b", 0, 0.5, 0.6936], ["Cu", "8e", 0.244, 0.2411, 0.2172]], "relaxed_in": "r²SCAN", "starting_structure": "a calculated one from the Alexandria database"}, "ground_state": {"method": "r²SCAN", "program": "our DFT code", "energy_above_hull_meV_per_atom": 51, "magnetic_order": "none"}, "run_times": {"this_property": ["Our DFT code, r²SCAN single point with Bader charges (13 atoms, 384 k-points): 12 s on 16 vCPUs (AMD EPYC)."]}}